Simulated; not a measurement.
{"formula": "VNi", "space_group": "Pmma", "property": "optical response and colour of a metal", "method": {"name": "r²SCAN", "program": "dft", "known_error": "In our tests on 21 metals, its reflectance near 633 nm missed the measured one by 4 percentage points in the median, but by 19 to 28 in copper, TiN and AuAl₂, and in an earlier test by 38 in VN."}, "notes": ["The spectrum is that of independent particles, without local fields or spin–orbit coupling. The free electrons' damping isn't calculated, but taken as 0.1 eV. The transitions between bands are smeared by 0.1 eV, and their lifetimes, which would smooth peaks and dips, are left out.", "A reflectance is a flat surface's at normal incidence, and the colour is that of its mirror reflection in daylight. They and ε are means over polarisations. The film is free-standing and has that mean ε, and the sunlight is AM1.5G. The sphere is far smaller than the wavelength, and a value for a range is a mean over photon energy. The dip is the lowest clear local minimum from 390 to 750 nm, and its place is only rough.", "These are the figures of the magnetic order that is given, and can change much with that order. The plasma energy and colour can be far off if the moments are false.", "The lowest plasmon is taken as the first energy at which ε₁ rises through zero with an ε₂ under 2, or under 5 if that zero is sharp. The strongest peak of energy loss can lie far higher. Over 8 eV ε₁ often grazes zero, so the plasmon can be many eV wide, and another zero could have counted. Its energy hasn't been tested against measurement.", "The remaining notes are on the crystal's structure and ground state.", "r²SCAN can give a metal moments that are too large, or that the real one lacks, and can choose the wrong order."], "structure": {"cell": {"a": 4.173, "b": 2.503, "c": 4.512}, "sites": [["V", "2e", 0.25, 0, 0.1786], ["Ni", "2f", 0.25, 0.5, 0.6635]], "relaxed_in": "r²SCAN", "starting_structure": "a calculated one from the Alexandria database"}, "values": {"unscreened_plasma_energy_of_free_electrons_eV": 3.68, "least_unscreened_plasma_energy_over_polarisations_eV": 3.46, "polarisation_of_plasmon_and_onset": "along b", "lowest_plasmon_eV": 11.7, "interband_onset_eV": null, "reflectance_percent": {"450 nm": 59, "550 nm": 61, "633 nm": 58, "650 nm": 58}, "permittivity_at_633_nm": {"ε1": 6.6, "ε2": 32}, "dip_in_reflectance": {"wavelength_nm": 660, "reflectance_percent": 58}, "interband_ε2": {"0.5 eV": 78, "0.75 eV": 51, "1 eV": 37, "1.25 eV": 42, "1.5 eV": 37, "2 eV": 32, "3 eV": 26, "5 eV": 10}, "colour_CIELAB": {"L*": 82, "a*": -1, "b*": 1, "C*": 1}, "sunlight_absorbed_by_an_opaque_piece_percent": 38, "daylight_through_a_10_nm_film_percent": 13, "width_of_hyperbolic_range_eV": 0.0, "absorption_of_a_small_sphere_in_water_um2_per_um3": {"400 to 700 nm": 9.0, "700 to 1350 nm": 3.7}, "mean_interband_ε2_from_800_to_2500_nm": 46}, "ground_state": {"method": "r²SCAN", "program": "dft", "energy_above_hull_meV_per_atom": 9, "magnetic_order": "antiferromagnetic"}, "notes_on_the_results": {"notes": ["The free electrons' plasma energy is 3.68 eV (3.5 along a, 3.9 along b and 3.6 along c). The plasmon is given for light polarised along b, where the crystal conducts best. That polarisation's ε₁ first rises through zero at 0.81 eV, but with an ε₂ of 42 that is too damped to count as a plasmon. The lowest zero that is sharp, or has little loss, is the plasmon at 11.70 eV.", "For light polarised along b, the ε₂ of the transitions between bands is already over 1 at 0.3 eV, the lowest energy that is looked at, so no onset is given. A clear window, in which it stays under 1 just above the plasmon, is looked for only where the plasmon lies under 5 eV.", "At 633 nm, depending on the polarisation, it reflects 58% along a, 59% along b and 57% along c, a contrast of 2 points.", "The absorption of a small sphere of it in water has no strong, clear peak between 0.5 and 5 eV, but rises to 49 μm² per μm³ by 5 eV. The sphere's plasmon needs ε₁ near −3.5 and a small ε₂.", "From 1.45 eV to 1.79 eV, ε₁ is negative for one polarisation and positive for another, and that is the widest of several such stretches. But to count as hyperbolic it has to be larger in size than ε₂ in both, and no such range is 0.05 eV wide. Within that stretch it comes nearest at 1.56 eV, where ε is 2.4 + 29i along a, −4.9 + 45i along b and 8.2 + 32i along c.", "The remaining notes are on the crystal's structure and ground state.", "The crystal's relaxation began in space group P2_1/m with 4 atoms in the primitive cell, and ended within 0.03 Å of the higher symmetry of space group Pmma."]}, "run_times": {"this_property": ["r²SCAN single point with independent-particle optics (8 atoms, 2,240 k-points, 560-point k-mesh for the optics, 135 bands, k·p interpolation between the k-points, spin-polarised): 61 s on 16 vCPUs (AMD EPYC)."]}}